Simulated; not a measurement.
{"formula": "Li7Sn2", "space_group": "Cmmm", "property": "surface energy and work function", "of": {"face": "(0 1 0)", "termination": "Sn, with Li at 0.11 Å beneath it as cut"}, "method": {"name": "r²SCAN on a slab", "program": "dft", "known_error": "In our r²SCAN tests, work functions were 0.2 eV too low on average and up to 0.7 (37 faces of 16 crystals), and five elements' mean surface energies within 21% of measurement; compounds' are untested."}, "notes": ["The surface stress is rough: in our test on one face of a metal, it went from 0.8 to 1.9 N/m with the mesh and the thickness.", "The cut breaks 17.3 Li–Li (2.77 to 3.07 Å) and 17.3 Li–Sn (2.87 to 3.09 Å) bonds per nm², for the two new faces together.", "The slab is bare and stoichiometric. A learned potential (PET-OMat) chose its cut and starting positions, from which r²SCAN relaxed it. A reconstruction may have been missed, and no other thickness was tried.", "The values leave out spin–orbit coupling."], "structure": {"cell": {"a": 9.786, "b": 13.825, "c": 4.713}, "sites": [["Li", "2a", 0, 0, 0], ["Li", "2c", 0.5, 0, 0.5], ["Li", "4g", 0.3443, 0, 0], ["Li", "4j", 0, 0.1737, 0.5], ["Li", "8p", 0.186, 0.1582, 0], ["Li", "8q", 0.1576, 0.3399, 0.5], ["Sn", "4h", 0.1617, 0, 0.5], ["Sn", "4i", 0, 0.3186, 0]], "relaxed_in": "r²SCAN", "starting_structure": "a measured one from the Crystallography Open Database", "slab": {"atoms": 36, "thickness_A": 13.8, "surface_cell": {"a": 4.71, "b": 9.79, "gamma": 90.0}}}, "values": {"surface_energy_J_per_m2": 0.7, "work_function_eV": 3.23, "tensile_surface_stress_averaged_over_directions_N_per_m": -0.4, "outer_atoms_move_out_from_slab_middle_A": {"Sn": -0.14}}, "ground_state": {"method": "r²SCAN", "program": "dft", "energy_above_hull_meV_per_atom": 3, "magnetic_order": "none"}, "run_times": {"this_property": ["The learned potential PET-OMat, first guess at the structure, which DFT may not use (18 atoms): 9 s on 4 vCPUs (AMD EPYC).", "The learned potential PET-OMat, screening and relaxations of candidate slabs, 4 runs: from 1.7 min (at most 112 atoms, 1 face) to 8.0 min (at most 112 atoms, 13 faces) on 16 vCPUs (AMD EPYC), summing to 19 min.", "r²SCAN relaxation in a fixed cell, 5 runs (cell with vacuum): from 29 s (36 atoms, 32 k-points, 5 steps) to 97 s (72 atoms, 20 k-points, 9 steps) on 16 vCPUs (AMD EPYC), summing to 4.7 min.", "r²SCAN single point, 9 runs: from 21 s (18 atoms, 756 k-points) to 64 s (72 atoms, 42 k-points, cell with vacuum) on 16 vCPUs (AMD EPYC), summing to 5.7 min.", "Together these used 7.8 vCPU-hours.", "These runs were for 5 cuts of its faces together."]}}